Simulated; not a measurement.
{"film": "amorphous InGaZnO₄ of low density (5.53 g/cm³)", "defect": "one added H", "method": "Plane-wave PAW DFT in VASP 6.6.1, with the potentials In_d, Ga_d_GW, Zn, O and H, at 450 eV, in a periodic amorphous cell of about 72 metal atoms, made self-consistent at the one k-point (¼, ¼, ¼). Each run begins with a rough one in PBEsol, which in a charged cell gives a BRMIX warning, as it starts from neutral atoms. Every run is a single point at a structure that r²SCAN relaxed in our DFT code, in a cell that a learned potential had quenched. A defect's structure is a minimum from a search about one site. It needn't be the lowest there, nor its charge the stable one. The cell has one defect for about 100 O, and a uniform background cancels any charge. Its O are matched to the perfect film's by the least movement, which also names any vacant site, and a distance from the defect is from the nearest of that site and its H. The O K edge is the absorption of X-rays by one O's 1s electron, in the dipole approximation, as the mean of three polarisations. The cell is made self-consistent, without spin, with a whole 1s electron or half of one taken from that O and from the cell, in the meta-GGA r²SCAN or LAK. With that density held, the empty levels are found at four special k-points. A line's energy is its level, plus the cost in total energy of the whole hole in the same functional, plus one constant for each method, which puts crystalline ZnO's highest peak at 537.6 eV, the median of seven published spectra, which span 1.1 eV. Lines are Gaussians, 1 eV wide at half height, and there are no vibrations or excitations of a second electron. Everything is for 528 to 548 eV. The edge is where the cross-section first reaches 0.25 Mb, the mean energy is weighted by it, and a peak is a maximum that stands out by 3% of the highest. An initial-state shift is the depth of r²SCAN's 1s level with no hole, less the mean in the perfect cell. For that, the levels of the half of the atoms that lie furthest from the defect are aligned with the perfect cell's. The O is the hydroxyl's, or at a vacancy the one within 4 Å whose level the vacancy changes most, up or down. It's compared with the O at the same site of the perfect film. A film's spectrum would be the mean over all its O. The initial-state shifts aren't corrected for the charged defect's periodic images or background. In, Ga and Zn count as bonded to O within 2.65, 2.35 and 2.5 Å, and to H within 2.45, 2.2 and 2.25, and H to O within 1.3.", "film's_making": "The film is modelled by 8 cubic, periodic and stoichiometric cells of 168 atoms, with no surface and no hydrogen of their own. A learned potential cooled each from a melt, at 10 K/ps from 1,900 to 700 K, in a swollen box that it then released, which left it less dense, with wider voids. r²SCAN relaxed the cells to zero pressure, though a cube keeps a shear stress of about 1 GPa, and aged them: it put a vacancy (neutral, and +2) or a proton at each O, or a hydride beside each metal atom, relaxed, undid that and relaxed again, and kept any form that was over 0.04 eV lower with no O–O or metal–metal bond. A wider search can still find lower ones. A sputtered or ALD film isn't made so, and its structure may differ.", "known_errors": "At three sites in r²SCAN with a whole hole, a 3×3×3 mesh in place of the four k-points changed the cross-section by 1% on average, and moved the edge and peaks by at most 0.1 eV, though a faint peak can come or go. No larger cell was tried, and no second code has repeated a spectrum.", "lab_check": "Six measured peaks of crystalline β-Ga₂O₃, In₂O₃ and Mg(OH)₂ were compared with our nearest ones. On the scale that we had fixed beforehand, from the highest peaks of ZnO and MgO, r²SCAN's with a whole hole were 1.0 eV off on average, or 30% of the peaks' spacing, which misses our bar of 15%. That matched different peaks of MgO, so after seeing the spectra we set the scale here on ZnO alone. On it the miss is 0.5 eV (15%) with a whole hole in either functional, which is no fresh test. Half a hole does as well on the oxides, but gives no separate first peak in the hydroxide. The heights weren't checked, and we found no measured spectrum of a film like these or of a defect.", "series": "O K edges: added H atoms in amorphous InGaZnO₄ of low density (5.53 g/cm³)", "cell": {"name": "cell 3, site 116", "atoms_with_no_defect": "In24 Ga24 Zn24 O96", "side_Å": 13.13, "film's_density_g/cm³": 5.53}, "charge": "+1", "hydrogen_is": "a hydroxyl", "atoms_within_4_Å_of_the_defect_or_described_below,_by_their_numbers_in_this_cell,_xyz_in_Å": "H 168: 0.00 0.00 0.00; O 116: 0.90 -0.33 0.13; Ga 45: 1.09 -0.03 2.05; O 159: -0.65 0.51 2.23; Zn 60: 2.32 0.84 -0.82; Zn 54: 1.39 -2.38 -0.93; O 135: 1.72 2.55 -0.21; O 104: 2.97 -1.18 -1.19; O 164: 1.35 -1.67 2.78; O 100: 0.43 -3.52 0.23; Zn 53: 0.21 -2.97 1.99; Zn 66: -1.90 -0.76 2.94; In 1: -1.75 2.32 2.20; O 137: -1.80 -2.53 2.01; O 80: 2.46 0.98 2.64; O 145: -3.21 1.74 0.88; O 114: 0.52 -2.60 -2.88; Ga 41: 0.52 3.89 0.14", "about_this_form": ["The film doesn't go back once this defect is undone, so its changes include a lasting rearrangement."], "O": "atom 116", "is": "a hydroxyl's O", "neighbours_(and_how_many_O_each_metal_has)": "Ga at 1.95 Å (4 O), Zn at 2.07 Å (5 O), Zn at 2.36 Å (5 O); H at 0.968 Å", "from_the_defect_Å": 0.97, "in_the_perfect_film": "Ga at 1.85 Å (4 O), Zn at 1.87 Å (3 O), Zn at 1.97 Å (4 O)", "moved_from_there_Å": 0.26, "initial-state_shift_in_r²SCAN_eV": 1.03, "of_which_the_change_from_the_perfect_film_eV": 1.49, "absorption_in_the_perfect_film": {"cross-section_in_Mb_at_every_0.5_eV_from_528_eV": {"r²SCAN, whole hole": "0.00 0.00 0.00 0.00 0.00 0.01 0.05 0.12 0.21 0.35 0.58 0.88 1.15 1.26 1.14 0.93 0.77 0.65 0.56 0.56 0.65 0.66 0.57 0.51 0.46 0.39 0.37 0.42 0.48 0.52 0.52 0.48 0.44 0.41 0.38 0.36 0.37 0.38 0.38 0.39 0.40", "r²SCAN, half a hole": "0.00 0.00 0.00 0.00 0.01 0.03 0.07 0.13 0.20 0.30 0.44 0.63 0.93 1.20 1.19 1.09 1.04 0.91 0.77 0.77 0.84 0.83 0.76 0.68 0.55 0.48 0.48 0.50 0.57 0.64 0.64 0.59 0.54 0.48 0.43 0.43 0.43 0.42 0.42 0.44 0.43", "LAK, whole hole": "0.00 0.00 0.00 0.00 0.00 0.02 0.06 0.14 0.25 0.41 0.69 0.99 1.15 1.13 0.99 0.85 0.72 0.60 0.53 0.57 0.65 0.63 0.53 0.48 0.43 0.37 0.36 0.41 0.45 0.49 0.51 0.48 0.44 0.39 0.36 0.35 0.37 0.37 0.36 0.37 0.37"}, "peaks_in_eV_(and_Mb)": {"r²SCAN, whole hole": "534.5 (1.26), 538.3 (0.68), 542.7 (0.53)", "r²SCAN, half a hole": "534.7 (1.23), 538.1 (0.85), 542.8 (0.65)", "LAK, whole hole": "534.2 (1.17), 538.1 (0.66), 543.0 (0.51)"}, "edge_eV": {"r²SCAN, whole hole": 532.16, "r²SCAN, half a hole": 532.26, "LAK, whole hole": 532.02}, "mean_energy_eV": {"r²SCAN, whole hole": 538.66, "r²SCAN, half a hole": 538.99, "LAK, whole hole": 538.57}}, "absorption_with_the_defect": {"cross-section_in_Mb_at_every_0.5_eV_from_528_eV": {"r²SCAN, whole hole": "0.00 0.00 0.00 0.00 0.00 0.00 0.00 0.00 0.00 0.02 0.08 0.20 0.34 0.64 1.27 1.79 1.72 1.39 1.08 0.83 0.70 0.69 0.74 0.72 0.66 0.61 0.55 0.48 0.43 0.39 0.38 0.43 0.48 0.50 0.52 0.49 0.39 0.33 0.34 0.38 0.42", "r²SCAN, half a hole": "0.00 0.00 0.00 0.00 0.00 0.00 0.00 0.00 0.00 0.01 0.04 0.09 0.16 0.27 0.46 0.78 1.31 1.60 1.40 1.13 1.00 0.99 1.00 0.98 0.98 0.94 0.80 0.65 0.55 0.49 0.51 0.57 0.60 0.64 0.66 0.57 0.46 0.41 0.42 0.46 0.48", "LAK, whole hole": "0.00 0.00 0.00 0.00 0.00 0.00 0.00 0.00 0.01 0.06 0.19 0.32 0.47 0.81 1.31 1.52 1.42 1.23 1.00 0.82 0.72 0.74 0.75 0.67 0.61 0.57 0.53 0.47 0.43 0.39 0.38 0.42 0.47 0.50 0.53 0.49 0.38 0.31 0.32 0.38 0.43"}, "peaks_in_eV_(and_Mb)": {"r²SCAN, whole hole": "535.6 (1.83), 539.1 (0.75), 545.0 (0.52)", "r²SCAN, half a hole": "536.5 (1.60), 544.8 (0.66)", "LAK, whole hole": "535.5 (1.52), 545.1 (0.53)"}, "edge_eV": {"r²SCAN, whole hole": 533.69, "r²SCAN, half a hole": 534.42, "LAK, whole hole": 533.22}, "mean_energy_eV": {"r²SCAN, whole hole": 539.22, "r²SCAN, half a hole": 540.08, "LAK, whole hole": 539.15}}, "change_from_the_perfect_film_eV": {"edge": {"r²SCAN, whole hole": 1.53, "r²SCAN, half a hole": 2.16, "LAK, whole hole": 1.2}, "mean energy": {"r²SCAN, whole hole": 0.55, "r²SCAN, half a hole": 1.09, "LAK, whole hole": 0.58}}, "run_times": ["r²SCAN ground state, with core levels and field gradients, in VASP, 2 runs (168 to 169 atoms): 896 to 1,136 s each on 16 vCPUs (AMD EPYC).", "r²SCAN single point with a core hole, and its absorption at that density, in VASP, 2 runs (168 to 169 atoms): 1,538 to 2,655 s each on 16 vCPUs (AMD EPYC).", "r²SCAN single point with half a core hole, and its absorption at that density, in VASP, 2 runs (168 to 169 atoms): 2,618 to 3,501 s each on 16 vCPUs (AMD EPYC, Intel Xeon).", "LAK single point with a core hole, and its absorption at that density, in VASP, 2 runs (168 to 169 atoms): 2,298 to 2,618 s each on 16 vCPUs (AMD EPYC).", "LAK ground state, with core levels and field gradients, in VASP, 2 runs (168 to 169 atoms): 662 to 1,092 s each on 16 vCPUs (AMD EPYC, Intel Xeon)."]}